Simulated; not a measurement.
{"formula": "CaV2O4", "space_group": "C222_1", "property": "surface energy and band edges", "of": {"face": "(0 0 1)", "terminations": ["CaO, with O at 1.42 Å beneath it as cut", "O, with V at 0.38 Å beneath it as cut"]}, "method": {"name": "r²SCAN+U (U = 1 eV on V) on a slab", "program": "dft", "known_error": "Magnets with a gap are untested, and on ten faces of other crystals ionisation energies were on average 0.8 eV too low in r²SCAN and 0.4 eV off in HSE06, and up to 1.7 and 1.1 too low. No slab in those tests had a U."}, "notes": ["The slab was started in the crystal's magnetic order, and no other was tried at the face.", "The band edges are the crystal's own, and leave out the face's states in the gap, which either side may hold.", "The moments are sizes, for each element's outermost atoms, however deep those lie. Each is within a sphere whose radius is about 0.4 of its atom's shortest bond, so a change in that bond at the face changes the value by that alone.", "The cut breaks 20.2 Ca–O (2.36 to 2.74 Å) and 6.7 V–O (1.93 Å) bonds per nm², for the two new faces together.", "The slab's two sides differ, so its energy and stress are their means, and any pair of numbers is in the order of the terminations.", "The slab is bare and stoichiometric. A learned potential (PET-OMat) chose its cut and starting positions, from which r²SCAN+U relaxed it, with its middle held. A reconstruction may have been missed.", "The remaining notes are on the crystal's structure and ground state.", "In our tests on oxides, the gap in r²SCAN with a U missed measured ones by 0.5 eV on average, and was about as often too wide as too narrow.", "r²SCAN+U can choose the wrong magnetic order, or give one to a crystal that really has none.", "With a U, an order of the d orbitals can distort a crystal far more than it really does."], "caution": "Some of these results are doubtful; see the notes after them.", "values": {"mean_surface_energy_J_per_m2": 1.55, "ionisation_energy_eV": [2.82, 4.34], "electron_affinity_eV": [1.43, 2.94], "filled_surface_states_above_valence_top_eV": 0.33, "empty_surface_states_below_conduction_bottom_eV": 0.22, "mean_tensile_surface_stress_averaged_over_directions_N_per_m": -0.4, "outer_atoms_move_out_from_slab_middle_A": [{"O": -0.06, "Ca": -0.2}, {"O": -0.04}], "moment_within_spheres_of_topmost_atoms_μB": [{"V": 1.4}, {"V": 1.48}], "their_moment_within_spheres_in_the_crystal_μB": [{"V": 1.47}, {"V": 1.46}]}, "structure": {"cell": {"a": 3.031, "b": 9.789, "c": 9.98}, "sites": [["Ca", "4b", 0, 0.1142, 0.25], ["V", "8c", 0.0014, 0.3678, 0.0687], ["O", "4a", 0.9737, 0, 0], ["O", "4b", 0, 0.4363, 0.25], ["O", "8c", 0.0108, 0.2686, 0.8929]], "relaxed_in": "r²SCAN+U (U = 1 eV on V)", "starting_structure": "a calculated one from the Open Quantum Materials Database", "slab": {"atoms": 84, "thickness_A": 29.9, "surface_cell": {"a": 5.12, "b": 6.06, "gamma": 72.8}}}, "ground_state": {"method": "r²SCAN+U", "program": "dft", "energy_above_hull_meV_per_atom": 9, "magnetic_order": "antiferromagnetic"}, "notes_on_the_results": {"notes": ["A calculation of the band edges in HSE06 failed.", "In the slab's middle, the orbitals that have a U started from the crystal's own filling. Near its faces they went on from a thinner slab's, which had started from that too. The free atoms were slightly shaken. Some or all of the outer V ions ended in another filling than the crystal's. The outer ions' other fillings weren't searched, and one may lie lower.", "Another cut of this face gives 1.56 J/m², as the mean of its two sides.", "The remaining notes are on the crystal's structure and ground state.", "The crystal's relaxation began in space group Cmcm with 14 atoms in the primitive cell, and didn't keep that symmetry.", "The crystal lies 9 meV per atom above another structure of this formula, one from the Materials Project in space group P2_1/c."]}, "run_times": {"this_property": ["The learned potential PET-OMat, first guess at the structure, which DFT may not use (28 atoms): 8 s on 4 vCPUs (Intel Xeon).", "The learned potential PET-OMat, screening and relaxations of candidate slabs, 4 runs: from 56 s (at most 96 atoms, 1 face) to 4.7 min (at most 200 atoms, 6 faces) on 16 vCPUs, summing to 11 min.", "r²SCAN+U relaxation in a fixed cell, 13 runs (spin-polarised): from 35 s (28 atoms, 60 k-points, 6 steps) to 7.0 min (84 atoms, 6 k-points, cell with vacuum, 11 steps) on 16 vCPUs, summing to 41 min.", "r²SCAN+U single point, 19 runs (spin-polarised): from 13 s (28 atoms, 54 k-points) to 4.8 min (84 atoms, 16 k-points, cell with vacuum) on 16 vCPUs, summing to 37 min.", "r²SCAN+U single point with band energies, 4 runs (spin-polarised, cell with vacuum): from 5.1 min (84 atoms, 16 k-points, bands at 29 k-points) to 7.7 min (140 atoms, 9 k-points, bands at 17 k-points) on 16 vCPUs (AMD EPYC), summing to 24 min.", "r²SCAN+U single point with band energies (28 atoms, 24 k-points, bands at 1 k-point, spin-polarised): 34 s on 4 vCPUs (Intel Xeon).", "HSE06 single point with band energies (28 atoms, 24 k-points, bands at 2 k-points, spin-polarised): 2.0 min on 16 vCPUs (Intel Xeon).", "HSE06 single point, with its SCF unconverged (84 atoms, 4 k-points, spin-polarised, cell with vacuum): 9.6 min on 32 vCPUs (AMD EPYC).", "HSE06 single point, with its SCF unconverged (56 atoms, 12 k-points, spin-polarised, cell with vacuum): 15 min on 16 vCPUs (AMD EPYC).", "HSE06 single point (84 atoms, 4 k-points, spin-polarised, cell with vacuum): 2.9 h on 32 vCPUs (AMD EPYC).", "HSE06 single point (56 atoms, 6 k-points, spin-polarised, cell with vacuum): 1.7 h on 16 vCPUs (AMD EPYC).", "HSE06 single point, unfinished, 2 runs (56 atoms, spin-polarised, cell with vacuum): 13 h (12 k-points) and 20 h (8 k-points) on 16 vCPUs (AMD EPYC).", "Together these used 678 vCPU-hours.", "These runs were for 4 cuts of its faces together."]}}